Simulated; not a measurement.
{"formula": "AgCdAlTe3", "space_group": "Cm", "property": "surface energy and band edges", "of": {"face": "(2 0 -1)", "terminations": ["half a plane of Cd, with Te at 1.58 Å beneath it as cut", "half a plane of Cd, with Te at 0.62 Å beneath it as cut"]}, "method": {"name": "r²SCAN+rVV10 on a slab", "program": "dft"}, "notes": ["The cut leaves half of one plane on each side, and a face that ends in a whole plane can have very different values.", "The cut breaks 6.1 Cd–Te (2.79 to 2.86 Å) and 3.0 Ag–Te (2.79 Å) bonds per nm², for the two new faces together.", "The slab's two sides differ, so its energy and stress are their means, and any pair of numbers is in the order of the terminations.", "The slab is bare and stoichiometric. A learned potential (PET-OMat) chose its cut.", "The values leave out spin–orbit coupling.", "The remaining notes are on the crystal's structure and ground state.", "r²SCAN+rVV10 puts Cu's and Ag's filled d levels too high, so such a compound's gap is typically 0.6 to 1.1 eV too narrow, and can close."], "caution": "Some of these results are doubtful; see the notes after them.", "values": {"mean_surface_energy_J_per_m2": null, "ionisation_energy_eV": null, "electron_affinity_eV": null}, "structure": {"cell": {"a": 14.828, "b": 4.427, "c": 6.434, "beta": 115.74}, "sites": [["Ag", "2a", 0, 0, 0], ["Cd", "2a", 0.3283, 0, 0.3257], ["Al", "2a", 0.6595, 0, 0.6421], ["Te", "2a", 0.1602, 0, 0.8833], ["Te", "2a", 0.5014, 0, 0.2558], ["Te", "2a", 0.8242, 0, 0.5899]], "relaxed_in": "r²SCAN+rVV10", "starting_structure": "a calculated one, made by putting other elements into a structure from the Materials Project or the Crystallography Open Database and relaxing it with the learned potential PET-OMat", "slab": {"atoms": 48, "thickness_A": 23.2, "surface_cell": {"a": 7.74, "b": 8.85, "gamma": 106.6}}}, "ground_state": {"method": "r²SCAN+rVV10", "program": "dft", "energy_above_hull_meV_per_atom": 20, "magnetic_order": "none"}, "notes_on_the_results": {"notes": ["As cut, the slab has an electric field inside, from a polar cut or from charge that passes between its sides, and it wasn't relaxed. Another termination of this face needn't have one. Such a field tilts a slab's levels, and makes its energy depend on its thickness. So its figures are unreliable, and none is given as a value."], "on_the_method": {"known_error": "None applies, since it gives no value."}}, "run_times": {"this_property": ["The learned potential PET-OMat, first guess at the structure, which DFT may not use (6 atoms): 8 s on 4 vCPUs (AMD EPYC).", "The learned potential PET-OMat, screening and relaxations of candidate slabs, 5 runs (at most 128 atoms): from 44 s (1 face) to 3.7 min (15 faces) on 16 vCPUs (AMD EPYC), summing to 7.7 min.", "r²SCAN+rVV10 relaxation in a fixed cell (30 atoms, 8 k-points, cell with vacuum, 6 steps): 86 s on 4 vCPUs (AMD EPYC 9R45).", "r²SCAN+rVV10 single point, 2 runs: 17 s (6 atoms, 240 k-points) and 3.5 min (30 atoms, 15 k-points, cell with vacuum) on 4 vCPUs.", "r²SCAN+rVV10 single point (6 atoms, 1,170 k-points): 4 s on one H100 GPU.", "r²SCAN+rVV10 relaxation in a fixed cell (48 atoms, 8 k-points, cell with vacuum, 7 steps): 84 s on 16 vCPUs (AMD EPYC).", "r²SCAN+rVV10 single point, 24 runs: from 9 s (12 atoms, 96 k-points) to 4.7 min (72 atoms, 35 k-points, cell with vacuum) on 16 vCPUs (AMD EPYC), summing to 31 min.", "r²SCAN+rVV10 single point, 3 runs (6 atoms): from 20 s (168 k-points) to 29 s (210 k-points) on 4 vCPUs (AMD EPYC), summing to 75 s.", "r²SCAN+rVV10 single point with band energies (48 atoms, 15 k-points, bands at 17 k-points, cell with vacuum): 2.2 min on 16 vCPUs (AMD EPYC).", "r²SCAN+rVV10 single point with band energies, 2 runs (6 atoms, bands at 1 k-point): 9 s (72 k-points) and 14 s (135 k-points) on 4 vCPUs (AMD EPYC).", "HSE06 single point with band energies (6 atoms, 72 k-points, bands at 2 k-points): 17 s on 16 vCPUs (AMD EPYC).", "HSE06 single point (6 atoms, 72 k-points): 35 s on 16 vCPUs (AMD EPYC).", "HSE06 single point (30 atoms, 6 k-points, cell with vacuum): 1.7 min on 16 vCPUs (AMD EPYC).", "Together these used 12 vCPU-hours and 4 s of an H100.", "These runs were for 8 cuts of its faces together."]}}